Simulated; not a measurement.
{"formula": "KCu6Cl12", "space_group": "R-3", "property": "relaxed structure and formation energy", "method": {"name": "r²SCAN+U+rVV10 (U = 3 eV on Cu)", "program": "dft", "known_error": "On oxides, oxysalts and halides of mono- and divalent Cu in our tests, each left out of the fit of its elements' energies, it missed measured formation enthalpies by 0.02 eV per atom on average. Its competing phases and elements may have used any of our builds. Put on one zero, their energies agreed within 0.13 meV per atom in nine of ten, but about one magnetic run in fifty ended in another state."}, "notes": ["A learned potential took the relaxation's first steps, and DFT finished it. No distortion of lower symmetry was looked for, except any that an order of spins or orbitals brings, so the crystal may be unstable against one.", "The hull is built from a list of measured and predicted phases of these elements, in the same method. Most of those were relaxed by a learned potential and then loosely by DFT, which in a few left the potential's cell as it was.", "The energies of the metals with a U, and of O₂, F₂ and Cl₂, each have a shift that is fitted to measured formation enthalpies.", "The states at the Fermi level are averaged over about 0.1 eV.", "A label such as Cl1 counts that element's sites, in the structure's order.", "The formation energy is relative to bcc K, Cu's fitted energy and Cl₂'s fitted energy.", "Our list of phases has no other structure of this formula, so none was compared.", "r²SCAN+U+rVV10 can choose the wrong magnetic order, or give one to a crystal that really has none."], "caution": "Some of these results are doubtful; see the notes after them.", "structure": {"cell": {"a": 14.851, "c": 6.653}, "sites": [["K", "3a", 0, 0, 0], ["Cu", "18f", 0.0027, 0.4986, 0.2457], ["Cl", "18f", 0.0519, 0.8188, 0.3431], ["Cl", "18f", 0.053, 0.8171, 0.8454]], "relaxed_in": "r²SCAN+U+rVV10 (U = 3 eV on Cu)", "before_relaxation": {"source": "a calculated one from the Alexandria database", "space_group": "R-3", "cell": {"a": 15.847, "c": 6.701}, "sites": [["K", "3a", 0, 0, 0], ["Cu", "18f", 0.0022, 0.4992, 0.2485], ["Cl", "18f", 0.0612, 0.8207, 0.3385], ["Cl", "18f", 0.0634, 0.8261, 0.8408]]}}, "values": {"formation_energy_eV_per_atom": -0.885, "energy_above_hull_meV_per_atom": 28, "band_gap_eV": 0.0, "states_at_fermi_level_per_eV_per_atom": 0.49, "unenhanced_sommerfeld_coefficient_mJ_per_K2_per_mol_of_atoms": 1.15, "density_g_per_cm3": 3.32, "volume_Å3_per_atom": 22.3, "magnetic_order": "ferromagnetic", "kind_of_order_is_decided_in_this_method": false, "net_moment_μB_per_formula_unit": 5.0, "dimensions_of_bonding": 3, "is_polar": false, "nearest_neighbours_Å": {"Cu–Cl": 2.24, "K–Cl": 3.35}, "neighbours": {"K": "12 Cl (6 at 3.35 and 6 at 3.89 Å)", "Cu": "6 Cl (4 at 2.24 to 2.37 and 2 at 2.88 to 2.98 Å) [CuCl₆ octahedron, uneven bonds, angles 79 to 103°]", "Cl1": "3 Cu (1 at 2.24, 1 at 2.34 and 1 at 2.88 Å, the nearest two 91° apart) and 1 K at 3.89 Å", "Cl2": "3 Cu (1 at 2.26, 1 at 2.37 and 1 at 2.98 Å, the nearest two 94° apart) and 1 K at 3.35 Å"}, "shortest_distances_of_other_pairs_Å": {"Cu–Cu": 3.27}, "lowest_mixture_of_other_formulas": [{"formula": "CuCl2", "space_group": "C2/m", "share_of_atoms": 0.632, "formation_energy_eV_per_atom": -0.754, "structure_is_from": "the Materials Project"}, {"formula": "KCuCl3", "space_group": "P2_1/c", "share_of_atoms": 0.263, "formation_energy_eV_per_atom": -1.373, "structure_is_from": "the Materials Project"}, {"formula": "CuCl", "space_group": "F-43m", "share_of_atoms": 0.105, "formation_energy_eV_per_atom": -0.718, "structure_is_from": "the Materials Project"}], "energy_above_that_mixture_meV_per_atom": 28}, "notes_on_the_results": {"notes": ["Through its 6 Cl, Cu shares edges with 2 Cu, and corners with 8 Cu (Cu–Cl–Cu 117 to 132°). That count leaves out K.", "The relaxed crystal is itself among the listed phases, one from Alexandria.", "The magnetic order is undecided, since the lowest states are too close to rank with confidence.", "Occupations of the d shells' natural orbitals, out of 1 for each spin, with U = 3 eV on Cu: Cu, majority 1.00 × 4, 0.99 and minority 1.00 × 3, 0.99, 0.54.", "The electrons with a U may settle in several states, and this is the lowest that a search found in this cell.", "Its Fermi level lies about 0.1 eV above a gap of about 0.9 eV, with 1 electron between them for every 19 atoms.", "The crystal comes out as a metal with its U, which suits insulators: a U favours moments, and an order of charges or orbitals that would open a gap can be missed."]}, "run_times": {"relaxation_and_ground_state": ["The learned potential PET-MAD, first guess at the structure, which DFT may not use (19 atoms): 15 s on 4 vCPUs (AMD EPYC).", "r²SCAN+U+rVV10 single point, 25 runs: from 6 s (19 atoms, 28 k-points, spin-polarised) to 5.8 min (38 atoms, 128 k-points, spin-polarised) on 16 vCPUs, summing to 23 min.", "r²SCAN+U+rVV10 single point, 2 runs (19 atoms, 3×3×3 k-mesh, spin-polarised, light settings): 20 s each on 4 vCPUs (Intel Xeon).", "r²SCAN+U+rVV10 search for the lowest filling of the orbitals, 2 runs (19 atoms, 5 k-points, spin-polarised, light settings): 55 s to 4.4 min each on 4 vCPUs (Intel Xeon).", "r²SCAN+U+rVV10 relaxation, 2 runs (19 atoms, 112 k-points, spin-polarised): 52 s (6 steps) and 1.8 min (5 steps) on 16 vCPUs.", "r²SCAN+U+rVV10 single point with band energies, 2 runs (19 atoms, 256 k-points, spin-polarised): 42 s (bands at 22 k-points) and 82 s (bands at 112 k-points) on 16 vCPUs (Intel Xeon).", "Together these used 7.8 vCPU-hours."]}}